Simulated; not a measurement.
{"material": "amorphous SiO₂/largely crystalline HfO₂ with an oxide layer of 75% Ga and 25% Eu", "family": "dipole layers between amorphous silica and largely crystalline hafnia", "design": {"dopant": "Eu", "codopant": "Ga", "share": 75}, "added_cations_1e14_per_cm2": {"Eu": 1.81, "Ga": 5.44}, "method": "Learned potentials made this structure. NEP89 quenched the two films, and PET-MAD relaxed them, and then, with every mass set to 25 u, melted the middle of the stack at 5000 K, held it at 3200 K for 4.5 ps, cooled it to 1400 K in 9 ps and then to 100 K, and relaxed it. r²SCAN in VASP at 420 eV (PAW, Γ point, dipole correction) then relaxed it for up to 12 steps, towards 0.12 eV/Å. Atoms tagged 0 stayed where the potentials put them, and those tagged 2 moved as one body. A threshold shift is the vacuum step of a blank, which is the same stack with a layer of HfO₂, less this stack's. The learned potential is poor for open 4f shells, so it melted Y in place of Eu, and only the DFT relaxation tells the two apart. There Eu is trivalent, with its 4f electrons held in the core, so their levels are left out of the gap. Our DFT code has no PAW file of Eu, Gd or Yb with 4f in the core, so VASP calculated these cells. The undoped ones are our DFT code's.", "check_against_measurements": "This method missed its check: for six elements, differences between mean shifts were 0.32 V off, where 0.25 was allowed and predicting no change gives 0.44. That supports a large change's direction, and not its size. The other quantities are unchecked. No measured shift was compared for Eu. No measured shift was compared for Ga.", "limits": "There is no silicon channel, gate metal or fixed charge, and the layer was put at the interface by hand. The potentials have no explicit long-range electrostatics. PET-MAD's energies favour large dipoles more than r²SCAN's do, so it probably exaggerates differences between layers. The slab's free faces can set its gap. The melt's height is fixed by an assumed volume for each oxide, which the added thickness mostly repeats.", "note": "This is one small glass. Its step scatters from glass to glass by 0.6 to 1.2 V, depending on the layer, so only the mean of many is a prediction. A state's shares are of its weight inside VASP's PAW spheres, and another division would give other shares.", "zero_of_the_shifts": "The blank only adds HfO₂ to HfO₂, which should shift nothing, yet its vacuum step lies 0.26 ± 0.05 V from that of the stack with no layer, for an unknown cause. So the zero of these shifts is unsure by about that much, and those from the blank were mostly more negative than the measured ones. This layer's mean shift is negative from the blank and positive from the stack with no layer, so the calculation doesn't show which way it moves a threshold.", "threshold_shift_of_all_cells_V": {"mean": -0.096, "standard_error": 0.076, "cells": 128, "mean_from_the_stack_with_no_layer": 0.169}, "r2SCAN": {"vacuum_step_hafnia_less_silica_eV": -1.279, "slab_gap_eV": 4.299, "highest_filled_state_shares": {"O": 0.94, "Si": 0.0, "Hf": 0.06, "Ga": 0.0, "Eu": 0.0}, "lowest_empty_state_shares": {"O": 0.4, "Si": 0.05, "Hf": 0.15, "Ga": 0.34, "Eu": 0.06}, "threshold_shift_V": -0.246, "largest_force_left_eV_per_angstrom": 0.189, "dopants": {"Eu": {"effective_coordination_number": 4.76, "oxygen_bond_angstrom": 2.267, "share_of_its_oxygens_on_Si": 0.11, "share_of_its_oxygens_on_Hf": 0.67}, "Ga": {"effective_coordination_number": 4.16, "oxygen_bond_angstrom": 1.888, "share_of_its_oxygens_on_Si": 0.48, "share_of_its_oxygens_on_Hf": 0.43}}, "Si_O_Si_bridges": 41, "oxygens_on_one_Si": 14, "O_O_bonds": 0}, "structure_from_the_learned_potentials": {"cell_angstrom": [10.5, 10.5, 29.0], "elements": "O Si Si O O O Si O O O O Si O Si Si O Si Si O O O Si Si O O O O O O O O O Si O O O Si Si O O O Si O O O O Si O Si O Si O O O O Si O O Si Si O O Si Si O O Si O Si O O O Hf O O Hf O O Hf O O O Hf Hf Hf O O Hf O O Hf O O Hf O O O Hf O O O O O O Hf Hf O O O O O O O O O O O Hf Hf O O O O O O Hf Hf O O Hf O O Hf Hf Hf O O O O Hf O Hf Hf Hf O Ga O Ga O O Eu O Eu O O O O Ga O O Ga O Ga Ga", "tags": "11011110011110101111101110110111100101000000001100000110011111001001000012212211222112212211122211111112211121121222122111212212221122222111122111111111111111111111", "positions_angstrom": [[1.432, 2.392, 9.514], [2.021, 8.231, 9.395], [0.545, 3.571, 8.916], [0.357, 2.512, 12.353], [0.093, 4.52, 10.138], [8.197, 2.718, 11.906], [6.702, 2.69, 15.831], [4.433, 6.752, 5.329], [5.133, 9.379, 5.825], [8.349, 6.43, 15.181], [4.847, 5.504, 9.555], [9.917, 5.821, 10.824], [7.303, 9.93, 9.88], [8.955, 9.348, 6.965], [4.493, 1.203, 14.508], [5.259, 4.156, 5.385], [0.978, 7.435, 13.026], [9.354, 7.748, 15.163], [1.954, 8.75, 12.749], [3.465, 2.854, 11.688], [8.803, 5.289, 11.855], [8.358, 6.497, 8.219], [2.202, 9.49, 11.34], [6.537, 4.608, 12.765], [5.535, 6.693, 14.415], [4.256, 7.725, 7.766], [9.126, 6.643, 9.661], [0.567, 6.606, 11.675], [6.817, 6.023, 8.143], [5.338, 2.517, 14.959], [10.057, 7.816, 13.703], [0.054, 7.4, 16.258], [6.234, 0.587, 9.343], [9.848, 2.943, 7.941], [9.446, 10.3, 8.179], [8.438, 9.117, 15.449], [4.066, 5.213, 5.763], [4.129, 1.393, 11.607], [5.896, 3.523, 7.795], [5.955, 1.586, 5.87], [10.474, 4.151, 5.652], [6.244, 3.152, 6.249], [1.408, 8.662, 8.002], [2.59, 8.597, 5.762], [10.284, 9.016, 6.04], [8.441, 7.936, 7.539], [7.595, 4.2, 11.645], [9.551, 0.85, 10.671], [6.064, 0.06, 6.483], [7.864, 3.404, 6.063], [1.165, 8.214, 6.469], [2.559, 4.74, 5.315], [1.379, 4.453, 7.818], [7.51, 1.586, 9.0], [2.633, 0.556, 11.523], [1.242, 4.994, 6.267], [0.971, 6.608, 6.298], [2.456, 6.661, 9.306], [9.456, 1.718, 12.067], [8.605, 0.408, 9.435], [5.122, 1.095, 10.395], [7.031, 4.236, 10.115], [9.262, 3.897, 6.727], [3.867, 6.323, 8.556], [3.292, 8.898, 10.257], [5.434, 0.229, 7.983], [4.122, 8.143, 6.168], [0.942, 8.981, 10.424], [6.134, 4.733, 8.856], [9.126, 5.378, 7.369], [7.634, 10.082, 6.326], [3.843, 5.244, 7.362], [6.564, 9.873, 16.215], [5.527, 7.637, 21.868], [5.526, 10.36, 21.675], [0.279, 2.153, 18.252], [9.027, 7.636, 21.867], [7.279, 5.15, 23.629], [0.261, 7.559, 18.421], [7.275, 3.652, 19.716], [9.029, 10.36, 21.675], [0.276, 2.71, 23.679], [9.027, 3.858, 23.256], [9.045, 4.742, 19.596], [9.575, 0.533, 15.245], [3.776, 5.151, 23.63], [9.025, 2.386, 21.867], [3.796, 7.294, 18.118], [3.776, 7.959, 23.682], [7.276, 2.709, 23.685], [8.958, 10.019, 19.588], [1.813, 0.716, 17.836], [0.209, 4.74, 15.63], [9.028, 9.107, 23.258], [0.277, 7.959, 23.681], [0.278, 10.401, 23.632], [6.013, 8.264, 17.149], [2.098, 4.671, 19.439], [5.517, 6.049, 18.135], [7.107, 8.925, 19.73], [2.941, 1.374, 14.883], [7.331, 6.18, 20.07], [8.959, 8.523, 18.126], [0.276, 5.151, 23.63], [2.027, 3.857, 23.256], [7.276, 7.35, 18.432], [4.121, 8.929, 19.189], [6.154, 0.397, 17.803], [7.277, 10.4, 23.632], [3.771, 0.837, 20.045], [0.172, 6.234, 19.95], [9.028, 5.11, 21.672], [3.632, 6.253, 19.939], [2.028, 10.359, 21.675], [5.527, 5.111, 21.674], [5.527, 2.386, 21.869], [7.307, 1.005, 20.044], [5.527, 3.857, 23.256], [7.276, 6.522, 22.156], [1.913, 6.135, 17.891], [7.527, 1.274, 15.615], [0.342, 0.99, 19.989], [2.027, 2.385, 21.867], [8.993, 0.863, 18.057], [3.777, 2.71, 23.682], [3.776, 1.27, 22.158], [5.502, 4.695, 19.623], [7.277, 7.958, 23.684], [2.026, 5.11, 21.673], [2.027, 9.106, 23.257], [9.093, 3.444, 17.854], [1.781, 3.439, 17.764], [0.276, 6.521, 22.155], [5.528, 9.107, 23.258], [0.275, 1.271, 22.157], [2.026, 7.637, 21.865], [3.777, 10.401, 23.633], [3.84, 3.707, 19.541], [0.259, 9.01, 19.836], [2.061, 10.182, 19.528], [0.068, 2.005, 16.086], [7.276, 1.271, 22.158], [3.776, 6.522, 22.156], [5.506, 10.312, 19.601], [0.284, 3.657, 19.78], [7.562, 2.15, 18.511], [3.058, 5.02, 15.614], [3.844, 6.472, 14.829], [8.842, 5.962, 17.905], [6.355, 2.964, 17.372], [2.446, 9.876, 16.131], [9.269, 0.766, 13.341], [1.866, 3.183, 15.632], [4.872, 10.306, 15.279], [1.975, 8.648, 18.074], [4.831, 0.897, 12.956], [3.324, 7.72, 16.114], [1.748, 2.437, 11.259], [1.931, 6.613, 14.054], [0.587, 9.85, 15.282], [9.04, 4.768, 16.39], [7.564, 4.031, 15.348], [1.458, 6.093, 15.932], [6.906, 5.545, 14.27]]}, "structure_after_r2SCAN": {"cell_angstrom": [10.5, 10.5, 29.0], "elements": "O Si Si O O O Si O O O O Si O Si Si O Si Si O O O Si Si O O O O O O O O O Si O O O Si Si O O O Si O O O O Si O Si O Si O O O O Si O O Si Si O O Si Si O O Si O Si O O O Hf O O Hf O O Hf O O O Hf Hf Hf O O Hf O O Hf O O Hf O O O Hf O O O O O O Hf Hf O O O O O O O O O O O Hf Hf O O O O O O Hf Hf O O Hf O O Hf Hf Hf O O O O Hf O Hf Hf Hf O Ga O Ga O O Eu O Eu O O O O Ga O O Ga O Ga Ga", "tags": "11011110011110101111101110110111100101000000001100000110011111001001000012212211222112212211122211111112211121121222122111212212221122222111122111111111111111111111", "positions_angstrom": [[1.426, 2.398, 9.542], [1.922, 8.133, 9.41], [0.545, 3.571, 8.916], [0.291, 2.293, 12.456], [0.014, 4.471, 10.141], [8.164, 2.603, 11.86], [6.225, 2.212, 15.917], [4.433, 6.752, 5.329], [5.133, 9.379, 5.825], [7.916, 6.012, 15.216], [4.85, 5.517, 9.558], [9.79, 5.731, 10.843], [7.29, 9.791, 9.831], [8.955, 9.348, 6.965], [4.095, 0.662, 14.591], [5.259, 4.156, 5.385], [0.644, 7.244, 13.153], [8.913, 7.314, 15.227], [1.566, 8.603, 12.862], [3.41, 2.574, 11.78], [8.681, 5.182, 11.866], [8.358, 6.497, 8.219], [1.943, 9.284, 11.442], [6.401, 4.337, 12.737], [5.013, 6.14, 14.412], [4.256, 7.725, 7.766], [9.061, 6.609, 9.686], [0.413, 6.499, 11.724], [6.817, 6.023, 8.143], [4.885, 2.026, 15.014], [9.66, 7.439, 13.783], [-0.428, 6.954, 16.371], [6.189, 0.465, 9.397], [9.848, 2.943, 7.941], [9.446, 10.3, 8.179], [8.046, 8.715, 15.489], [4.066, 5.213, 5.763], [3.973, 1.074, 11.666], [5.896, 3.523, 7.795], [5.955, 1.586, 5.87], [10.474, 4.151, 5.652], [6.244, 3.152, 6.249], [1.408, 8.662, 8.002], [2.59, 8.597, 5.762], [10.284, 9.016, 6.04], [8.441, 7.936, 7.539], [7.513, 4.066, 11.638], [9.528, 0.708, 10.705], [6.064, 0.06, 6.483], [7.864, 3.404, 6.063], [1.165, 8.214, 6.469], [2.559, 4.74, 5.315], [1.379, 4.453, 7.818], [7.452, 1.515, 9.124], [2.399, 0.358, 11.515], [1.242, 4.994, 6.267], [0.971, 6.608, 6.298], [2.408, 6.592, 9.239], [9.368, 1.567, 12.1], [8.574, 0.324, 9.457], [5.051, 0.804, 10.504], [7.0, 4.179, 10.099], [9.262, 3.897, 6.727], [3.867, 6.323, 8.556], [3.123, 8.698, 10.443], [5.434, 0.229, 7.983], [4.122, 8.143, 6.168], [0.767, 8.805, 10.404], [6.134, 4.733, 8.856], [9.126, 5.378, 7.369], [7.634, 10.082, 6.326], [3.843, 5.244, 7.362], [6.187, 9.384, 16.356], [4.883, 6.886, 22.007], [4.882, 9.609, 21.814], [-0.361, 1.546, 18.377], [8.383, 6.886, 22.006], [6.635, 4.4, 23.768], [-0.365, 6.912, 18.586], [6.655, 2.972, 19.814], [8.385, 9.609, 21.814], [-0.368, 1.959, 23.818], [8.383, 3.107, 23.395], [8.423, 4.093, 19.711], [9.125, 0.074, 15.196], [3.132, 4.4, 23.769], [8.381, 1.635, 22.006], [3.099, 6.582, 18.305], [3.132, 7.208, 23.82], [6.632, 1.958, 23.824], [8.342, 9.379, 19.729], [1.136, 0.081, 17.988], [-0.309, 4.236, 15.702], [8.384, 8.356, 23.397], [-0.366, 7.208, 23.82], [-0.366, 9.65, 23.771], [5.825, 7.638, 17.01], [1.466, 3.995, 19.593], [4.895, 5.502, 18.291], [6.518, 8.278, 19.846], [2.54, 0.798, 14.995], [6.718, 5.488, 20.185], [8.387, 7.936, 18.263], [-0.368, 4.4, 23.769], [1.384, 3.106, 23.395], [6.683, 6.749, 18.54], [3.77, 8.194, 19.138], [5.602, -0.168, 17.97], [6.633, 9.649, 23.771], [3.113, 0.068, 20.186], [-0.464, 5.55, 20.096], [8.385, 4.36, 21.811], [2.965, 5.57, 20.114], [1.384, 9.609, 21.814], [4.884, 4.36, 21.812], [4.884, 1.635, 22.008], [6.669, 0.316, 20.223], [4.884, 3.106, 23.395], [6.632, 5.771, 22.295], [1.238, 5.483, 18.025], [7.093, 0.81, 15.711], [-0.314, 0.309, 20.128], [1.384, 1.634, 22.006], [8.35, 0.29, 18.244], [3.133, 1.959, 23.821], [3.133, 0.52, 22.297], [4.916, 4.074, 19.739], [6.634, 7.208, 23.822], [1.382, 4.36, 21.812], [1.383, 8.356, 23.396], [8.557, 2.912, 17.947], [1.194, 2.794, 17.935], [-0.368, 5.77, 22.294], [4.884, 8.356, 23.397], [-0.368, 0.52, 22.296], [1.383, 6.886, 22.004], [3.133, 9.65, 23.772], [3.254, 3.088, 19.656], [-0.389, 8.328, 20.016], [1.335, 9.558, 19.692], [-0.505, 1.471, 16.23], [6.632, 0.52, 22.297], [3.132, 5.771, 22.294], [4.902, 9.642, 19.752], [-0.35, 2.976, 19.931], [6.838, 1.441, 18.638], [2.482, 4.541, 15.68], [3.364, 5.998, 14.966], [8.285, 5.407, 18.032], [5.802, 2.426, 17.45], [1.984, 9.31, 16.298], [9.026, 0.601, 13.339], [1.375, 2.615, 15.758], [4.535, 9.788, 15.361], [1.401, 7.991, 18.343], [4.479, 0.403, 13.034], [2.882, 7.158, 16.346], [1.66, 2.28, 11.302], [1.538, 6.39, 14.208], [0.162, 9.431, 15.287], [8.552, 4.214, 16.518], [7.046, 3.586, 15.468], [0.913, 5.612, 15.995], [6.485, 5.133, 14.352]]}, "run_times": ["melt and quench of 2 cells with the learned potential PET-MAD, 64 runs (164 atoms): 3,142 to 5,667 s each on 4 vCPUs (AMD EPYC).", "r²SCAN relaxation in VASP, 128 runs (164 atoms): 1,102 to 7,473 s each on 16 vCPUs (AMD EPYC, Intel Xeon).", "HSE06 single point in VASP, 4 runs (164 atoms): 1,458 to 1,995 s each on 16 vCPUs (AMD EPYC, Intel Xeon)."]}